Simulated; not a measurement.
{"formula": "KGeON", "space_group": "Pca2_1", "property": "Seebeck coefficient against doping and temperature", "of": {"carriers": "holes"}, "method": {"name": "Boltzmann equation at a constant relaxation time, on r²SCAN's bands with spin–orbit coupling", "program": "The DFT code and BoltzTraP2 26.3.1", "known_error": "In our only tests with gaps over 1 eV in r²SCAN, on three oxides and TiCoSb, whose gaps reach 2.2 eV, it fell short of all 14 measured coefficients, typically by a third. Our checks add no k-points between the lines that a note describes, so a value can occasionally be off by several times what they show, above all where many bands cross near an edge, as in a supercell."}, "notes": ["Each mass is that of one parabolic band with as many holes and the same conductivity or Seebeck coefficient.", "The values without an axis are for grains of all orientations side by side.", "While one sign of carrier conducts, the coefficient depends on how the relaxation time changes with energy, and not on its length. The second set of values has scattering in proportion to the density of states, which in doped crystals missed measurements by more, nearly always falling short, and sometimes had the wrong sign.", "Doping only moves the Fermi level in the static crystal's bands, which is crude at 10²¹ per cm³. Phonon drag and polarons are left out, and whether the crystal can be so doped or so heated isn't calculated.", "The remaining notes are on the crystal's structure and ground state.", "The gap in r²SCAN is typically 20 to 30% too narrow, by our tests."], "caution": "Some of these results are doubtful; see the notes after them.", "structure": {"cell": {"a": 5.744, "b": 8.073, "c": 5.23}, "sites": [["K", "4a", 0.0461, 0.1372, 0], ["Ge", "4a", 0.091, 0.5949, 0.0302], ["O", "4a", 0.0295, 0.8044, 0.9964], ["N", "4a", 0.127, 0.5413, 0.3748]], "relaxed_in": "r²SCAN", "starting_structure": "a calculated one from the Materials Project"}, "values": {"net_doping_per_cm3": [1e+18, 1e+19, 1e+20, 1e+21], "seebeck_coefficient_microvolt_per_K": {"300 K": [664, 466, 272, 111], "600 K": [762, 564, 368, 183], "900 K": [808, 610, 412, 218]}, "seebeck_coefficient_with_scattering_by_density_of_states_microvolt_per_K": {"300 K": [609, 411, 218, 66], "600 K": [703, 505, 308, 128], "900 K": [756, 558, 360, 170]}, "seebeck_coefficient_by_axis_microvolt_per_K": {"a": {"300 K": [691, 493, 299, 133], "600 K": [790, 591, 394, 204], "900 K": [825, 627, 429, 231]}, "b": {"300 K": [628, 430, 235, 91], "600 K": [738, 540, 344, 171], "900 K": [794, 595, 398, 208]}, "c": {"300 K": [647, 449, 254, 81], "600 K": [724, 526, 329, 140], "900 K": [776, 577, 379, 188]}}, "conductivity_over_relaxation_time_1e18_per_ohm_m_s": {"300 K": [0.0073, 0.073, 0.71, 6.0], "600 K": [0.0059, 0.059, 0.58, 5.4], "900 K": [0.0049, 0.049, 0.49, 4.6]}, "conductivity_over_relaxation_time_by_axis_1e18_per_ohm_m_s": {"a": {"300 K": [0.0097, 0.097, 0.97, 10], "600 K": [0.0099, 0.099, 0.99, 10], "900 K": [0.0092, 0.092, 0.92, 9.0]}, "b": {"300 K": [0.0034, 0.033, 0.31, 1.8], "600 K": [0.0021, 0.021, 0.2, 1.7], "900 K": [0.0016, 0.016, 0.16, 1.4]}, "c": {"300 K": [0.0088, 0.088, 0.84, 6.2], "600 K": [0.0057, 0.057, 0.55, 4.5], "900 K": [0.004, 0.04, 0.39, 3.4]}}, "fermi_level_below_the_valence_band_top_eV": {"300 K": [-0.14, -0.08, -0.01, 0.08], "600 K": [-0.34, -0.22, -0.1, 0.04], "900 K": [-0.56, -0.38, -0.2, 0.0]}, "conductivity_mass_in_electron_masses": {"300 K": [3.9, 3.9, 4.0, 4.7], "600 K": [4.8, 4.8, 4.8, 5.2], "900 K": [5.7, 5.7, 5.7, 6.1]}, "seebeck_mass_in_electron_masses": {"300 K": [3.7, 3.7, 3.8, 4.1], "600 K": [4.0, 4.0, 4.0, 4.1], "900 K": [3.8, 3.8, 3.8, 3.7]}, "highest_power_factor_over_relaxation_time_1e10_W_per_m_K2_s": {"300 K": 7.5, "600 K": 18, "900 K": 22}, "doping_at_that_power_factor_per_cm3": {"300 K": 7e+20, "600 K": 1e+21, "900 K": 1e+21}, "seebeck_coefficient_at_that_power_factor_microvolt_per_K": {"300 K": 134, "600 K": 183, "900 K": 218}, "gap_of_these_bands_eV": 3.48}, "ground_state": {"method": "r²SCAN", "program": "dft", "energy_above_hull_meV_per_atom": 0, "magnetic_order": "none"}, "notes_on_the_results": {"notes": ["The bands have a gap of 3.48 eV, against a gap of 3.48 eV without spin–orbit coupling.", "Within 0.3 eV of their top, the valence bands have maxima at Γ (one valley), at Γ (one valley, 0.11 eV lower) and at the zone-boundary point k = (0.5, 0, 0) (one valley, 0.29 eV lower). Here k is in the reciprocal axes of the conventional cell. Valleys with a barrier of under 15 meV between them count as one. Where two bands cross, the interpolation can make the crossing look like a valley.", "The sums count the calculated bands' states within 1.2 eV of the band edges, with BoltzTraP2's limit on the Fermi function's argument (fd._FD_XMAX) set to 60. For the second set, our script finds the mean squared velocity at each energy in bins of 0.005 meV, on up to eight randomly shifted k-meshes.", "BoltzTraP2 interpolated the bands from 337 k-points that symmetry leaves distinct, and misses further points near the edges by about 1 meV. The crystal's lattice planes lie up to 8.1 Å apart, so each k-point near a band edge was put on a line of 12 across the zone, at right angles to those planes. As a check, the sums were repeated with lines of half as many, and with a Fourier series that is smoother from one line to the next, each time with other random shifts. That changes the given tables of Seebeck coefficients and conductivities by 1% or less, with a coefficient's size taken as at least 86 μV/K and at most 500.", "The highest power factor is sought among the dopings of 10¹⁷ to 10²¹ per cm³ that give the coefficient the carriers' own sign, and leave the Fermi level within 0.5 eV of the gap. At 600 and 900 K it is still rising at one of those limits."]}, "run_times": {"this_property": ["r²SCAN+SOC single point with band energies, 3 runs (16 atoms, 36 k-points): from 16 s (bands at 29 k-points) to 28 s (bands at 60 k-points) on 16 vCPUs (AMD EPYC), summing to 68 s.", "r²SCAN+SOC single point with band energies (16 atoms, 36 k-points, bands at 232 k-points): 2.3 min on 16 vCPUs (Intel Xeon).", "BoltzTraP2, band interpolation and Boltzmann transport, 3 runs (16 atoms, 22 bands): from 21 s to 28 s (both of those: 337 irreducible k-points) on 4 vCPUs (AMD EPYC), summing to 73 s.", "BoltzTraP2, band interpolation and search for valleys (16 atoms, 22 bands, 111 irreducible k-points): 2 s on 4 vCPUs (AMD EPYC).", "Together these used 60 vCPU-minutes."]}}